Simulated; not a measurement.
{"formula": "BaSr7Co2Fe6O24", "space_group": "Amm2", "property": "band gap", "method": {"name": "HSE06, without phonons or spin–orbit coupling", "program": "dft", "known_error": "In our tests HSE06 and r²SCAN disagreed on which magnets are half-metals, as on Co₂MnSi and Co₂FeSi, and we have no test of one spin's gap against measurement."}, "notes": ["HSE06 exaggerates a metal's splitting of the spins, and can make a half-metal of one that really has no such gap, or no moments.", "The calculation keeps the crystal's symmetry, so it could miss a gap that needs orbitals or charges to order, or atoms to pair.", "The remaining notes are on the crystal's structure and ground state.", "r²SCAN+U can choose the wrong magnetic order, or give one to a crystal that really has none."], "caution": "Some of these results are doubtful; see the notes after them.", "structure": {"cell": {"a": 7.663, "b": 10.96, "c": 10.945}, "sites": [["Ba", "2a", 0, 0, -0.0014], ["Sr", "2a", 0, 0, 0.4982], ["Sr", "2b", 0.5, 0, 0.4979], ["Sr", "2b", 0.5, 0, 0.9979], ["Sr", "4d", 0, 0.2502, 0.2482], ["Sr", "4e", 0.5, 0.2501, 0.248], ["Co", "4c", 0.2511, 0, 0.2492], ["Fe", "4c", 0.2511, 0, 0.747], ["Fe", "8f", 0.2512, 0.2487, 0.4981], ["O", "2a", 0, 0, 0.2518], ["O", "2a", 0, 0, 0.7449], ["O", "2b", 0.5, 0, 0.2482], ["O", "2b", 0.5, 0, 0.7464], ["O", "4d", 0, 0.2463, 0.4979], ["O", "4e", 0.5, 0.2482, 0.4979], ["O", "8f", 0.2508, 0.1277, 0.3766], ["O", "8f", 0.2505, 0.1237, 0.623], ["O", "8f", 0.2542, 0.131, 0.1217], ["O", "8f", 0.2545, 0.1263, 0.8707]], "relaxed_in": "r²SCAN+U (U = 2.3 eV on Co and 2.5 eV on Fe)", "starting_structure": "a calculated one from the Materials Project"}, "values": {"band_gap_eV": 0.0, "gap_of_one_spin_eV": 1.24, "sizes_of_the_largest_moments_within_atomic_spheres_μB": {"Fe": 3.46, "Co": 2.94, "O": 0.28}}, "ground_state": {"method": "r²SCAN+U", "program": "dft", "energy_above_hull_meV_per_atom": 33, "band_gap_eV": 0.0, "magnetic_order": "ferromagnetic"}, "notes_on_the_results": {"notes": ["Those differ slightly, which adds to the error of any difference between the runs, and can by itself fail a check.", "It is a half-metal in HSE06: the minority spin has a gap of 1.24 eV, with the Fermi level about 0.3 eV above the gap's lower edge.", "In r²SCAN+U it isn't a half-metal.", "The remaining notes are on the crystal's structure and ground state.", "The crystal comes out as a metal with its U, which suits insulators: a U favours moments, and an order of charges or orbitals that would open a gap can be missed."]}, "run_times": {"this_property": ["HSE06 single point with band energies (40 atoms, 32 k-points, bands at 5 k-points, spin-polarised): 4.1 min on 32 vCPUs (AMD EPYC).", "PBEsol+U single point, 6 runs (40 atoms, 8 k-points, spin-polarised): 28 to 61 s each on 4 vCPUs (AMD EPYC), summing to 4.7 min.", "PBEsol+U search for the lowest filling of the orbitals (40 atoms, 8 k-points, spin-polarised, light settings): 8.8 min on 16 vCPUs (AMD EPYC).", "HSE06 single point with band energies (40 atoms, 32 k-points, bands at 5 k-points, spin-polarised): 23 min on 32 vCPUs (AMD EPYC).", "Together these used 17 vCPU-hours."]}}